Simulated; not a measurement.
{"formula": "Sr2Pd6SiP", "space_group": "R-3m", "property": "Bader charges", "method": {"name": "r²SCAN, with Bader's analysis of the density", "program": "our DFT code", "known_error": "In our tests on over 100 crystals, our DFT code's and VASP's mean charges of an element differed by 0.01 e in the median, and by about 0.3 e at most, in perchlorates, where our DFT code's match a calculation with all the electrons."}, "notes": ["A Bader charge is not an oxidation state: in a salt it's usually smaller, and in an alloy it also counts how the atoms share the space.", "Our own script averages the atoms' charges, and gives any maximum of the density on a bond between two like atoms of a non-metal or metalloid to those atoms.", "Electrons between the atoms, as in an electride, count as an atom's unless the density has a maximum there."], "values": {"mean_charges_e": {"Sr": 1.45, "Pd": -0.55, "Si": 0.68, "P": -0.27}, "mean_basin_volumes_Å3": {"Sr": 19.3, "Pd": 21.8, "Si": 13.1, "P": 15.3}}, "structure": {"cell": {"a": 6.478, "c": 16.295}, "sites": [["Sr", "6c", 0, 0, 0.2826], ["Pd", "18h", 0.1418, 0.8582, 0.11], ["Si", "3a", 0, 0, 0], ["P", "3b", 0, 0, 0.5]], "relaxed_in": "r²SCAN", "starting_structure": "a calculated one from the Alexandria database"}, "ground_state": {"method": "r²SCAN", "program": "our DFT code", "energy_above_hull_meV_per_atom": 31, "magnetic_order": "none"}, "run_times": {"this_property": ["Our DFT code, r²SCAN single point with Bader charges (10 atoms, 448 k-points): 24 s on 4 vCPUs (AMD EPYC)."]}}